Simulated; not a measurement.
{"formula": "RhSCl", "space_group": "P3m1", "property": "refractive index and optical absorption", "method": {"name": "r²SCAN+rVV10 by independent particles, moved to HSE06's gap, without excitons, local fields, phonons or spin–orbit coupling", "program": "dft", "known_error": "In our tests on 54 crystals with direct gaps over 1.2 eV, it missed the refractive index measured below the gap by 3% on average, while Abbe numbers were about a quarter too high, and absorption near the edge was often only half the measured."}, "notes": ["Local fields would lower the index and the absorption most for light polarised perpendicular to its layers. In our tests on four layered semiconductors, that index less the one within the layers was 0.2 to 0.6 too high, so a large birefringence may be half the real one, and a small one many times too small or of the wrong sign.", "The onsets share the error of HSE06's gap. In our tests on 13 compounds of Ru, Rh or Os without moments, to which it gave under 2.3 eV, HSE06's gap was always wider than the measured one, by 0.35 eV on average.", "Coordinates of k are in the reciprocal axes of the conventional cell.", "The remaining notes are on the crystal's structure and ground state.", "In our tests on compounds of Rh, Ir, Pd, Pt or Au with oxygen or a halogen, the gap in r²SCAN+rVV10 was typically 30 to 50% narrower than HSE06's, which may itself be too wide."], "caution": "Some of these results are doubtful; see the notes after them.", "values": {"refractive_index_at_long_wavelengths": 2.89, "electronic_permittivity": 8.35, "refractive_index_at_589_nm": 3.26, "refractive_index_at_589_nm_by_polarisation": {"across c": 3.47, "along c": 2.77}, "birefringence_at_long_wavelengths": 0.545, "birefringence_at_589_nm": 0.705, "abbe_number": null, "onset_of_direct_absorption_at_1_per_μm_eV": 2.71, "onset_above_band_gap_eV": 0.31, "onset_of_direct_absorption_at_10_per_μm_eV": 2.83, "direct_absorption_at_589_nm_per_μm": 0, "efficiency_of_an_ideal_solar_cell_0.5_μm_thick_by_direct_absorption_percent": 7.4}, "structure": {"cell": {"a": 3.384, "c": 5.791}, "sites": [["Rh", "1a", 0, 0, 0], ["S", "1b", "1/3", "2/3", 0.2054], ["Cl", "1c", "2/3", "1/3", 0.729]], "relaxed_in": "r²SCAN+rVV10", "starting_structure": "a calculated one from the Alexandria database"}, "ground_state": {"method": "r²SCAN+rVV10", "program": "dft", "energy_above_hull_meV_per_atom": 11, "magnetic_order": "none"}, "notes_on_the_results": {"notes": ["Every transition is moved up by 0.94 eV, which makes the least direct gap 2.71 eV, as in HSE06. The band gap in HSE06 is 2.40 eV, and without phonons nothing is absorbed between the two.", "The transition across r²SCAN+rVV10's least direct gap, at a point near k = (0.01, 0.22, 0.38), is weak: its Kane energy 2|p|²/m is 0.53 eV, as a mean over polarisations (0.49 across c and 0.59 along c). The first transition at that point whose mean Kane energy is 1 eV or more lies 1.32 eV higher.", "Up to 10 eV, the mean ε₂, smoothed by 0.1 eV, has peaks of 17 at 3.6 eV, 8.8 at 5.8 eV and 4.4 at 8.4 eV.", "The mean index rises by 0.4592 from 656 to 486 nm, for an Abbe number of 4.9, which doesn't count, since the crystal absorbs at or near those wavelengths.", "Sunlight (AM1.5G) offers 7.5 mA/cm² above the band gap of 2.40 eV, of which a film 500 nm thick on a mirror, with no reflection at its front, absorbs 3.9 by direct transitions. With only the radiative loss of a perfect absorber with that gap, a film's efficiency would be 7.4%. With so indirect a gap a real film also absorbs with a phonon's help, as silicon does, and could be far more efficient.", "Spin–orbit coupling, which is left out, narrows the least direct gap by 0.16 eV, and may move the onsets by as much.", "The remaining notes are on the crystal's structure and ground state.", "The crystal lies 11 meV per atom above another structure of this formula, one from our own calculations in space group R-3m."]}, "run_times": {"this_property": ["HSE06 single point with band energies (3 atoms, 288 k-points, bands at 5 k-points): 15 s on 16 vCPUs (AMD EPYC).", "r²SCAN+rVV10 single point with independent-particle optics (3 atoms, 320 k-points, 33 bands, k·p interpolation between the k-points): 13 s on 4 vCPUs (Intel Xeon).", "r²SCAN+rVV10 single point with independent-particle optics (3 atoms, 320 k-points, 1 k-point for the optics, 11 empty bands): 8 s on 4 vCPUs (Intel Xeon).", "Together these used 5.4 vCPU-minutes."]}}